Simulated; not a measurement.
{"material": "amorphous Ge₁₄Ag₁₂Te₅₅Se₁₉", "family": "selector and phase-change alloys", "design": {"base": "Te", "second": "Ge", "second_percent": 14, "third": "Ag", "third_percent": 12, "fourth": "Se", "fourth_percent": 19}, "nominal_atomic_percent": {"Ag": 12.0, "Ge": 14.0, "Se": 19.0, "Te": 55.0}, "method": "One cell of this glass, which learned potentials quenched from the melt and DFT then relaxed. One cell's values scatter about the glass's. The melts were cooled under a load, which was chosen to bring six trial glasses near their measured densities. So fast a quench leaves more disorder than a real glass has, and the composition may really crystallise or unmix. VASP then calculated the cells in r²SCAN+rVV10 at one k-point, without spin. A cell counts as relaxed if no force is over 0.15 eV/Å. A learned potential proposes how the ions follow a strain or a field, and directions in which it slides are pinned. That can leave one cell's modulus a fifth too high. The moduli are Voigt's averages, an upper bound. Neighbours are counted within 0.4 Å of the sum of their covalent radii but not across four-membered rings, and their means are over the atoms. The mean bond length averages each kind of bond's median. The formation energy is from the elements' crystals and molecules, whose runs had their own cutoff and k-meshes, with no correction. The electrons' responses are plain r²SCAN's. The spectrum is of independent electrons on a finer mesh, with the empty bands raised by HSE06's shift. Tauc's line is fitted where α is 100,000 to 400,000 per cm. The index is at 1550 nm, from that spectrum alone. The index leaves out the defects' absorption, below the Tauc gap or under 0.25 eV in r²SCAN. A nearly gapless cell's index can be a fifth from the others'.", "check_against_measurements": {"summary": "Against measurements on chalcogenide films and glasses, this method's mean error, and its root-mean-square error in a change, were: density 3% low and 4% (32 cases, and 1 with no value); Young's modulus 14% low and 20% (32 cases); index 7% high and 11% (18 cases); dielectric constant κ 4% high and 24% (8 cases, and 2 with no value); Tauc gap 22% low and 29% (27 cases). Over amorphous materials of all sorts, they were 1% high and 2% for 50 bond lengths, and 1% high and 13% for 53 coordination numbers. Between like materials the Tauc gap did no better than predicting no change. There were too few cases to judge dielectric constant κ. No formation energy or thermal conductivity was compared.", "properties": {"density": {"bar": "met", "least_change_taken_as_resolved": "10%"}, "Young's modulus": {"bar": "missed, with an error in a change of 20%, against a bar of 13% and 44% for predicting no change", "least_change_taken_as_resolved": "22%"}, "refractive index": {"bar": "missed, with an error in a change of 11%, against a bar of 3.5% and 22% for predicting no change", "least_change_taken_as_resolved": "13%"}, "mean bond length": {"bar": "missed, with an error in a change of 2.7% among films, against a bar of 2% and 22% for predicting no change", "least_change_taken_as_resolved": "4%"}, "mean coordination number": {"bar": "missed, with an error in a change of 13% (15% among films), against a bar of 10% and 69% for predicting no change", "least_change_taken_as_resolved": "17%"}}, "failed": {"Tauc gap, between like materials": "an error in a change of 29%, against a bar of 9% and 24% for predicting no change"}}, "atoms_in_the_cell": {"Ag": 12, "Ge": 14, "Se": 19, "Te": 55}, "density_g_per_cm3": 5.73, "youngs_modulus_gpa": 26.338, "mean_coordination": 3.18, "mean_bond_length_angstrom": 2.719, "formation_energy_ev_per_atom": 0.021, "bulk_modulus_gpa": 22.313, "shear_modulus_gpa": 10.105, "failures": [], "structure_from_the_learned_potential": {"cubic_cell_side_angstrom": 14.454, "positions_angstrom": {"Ag": [[14.211, 12.374, 11.231], [14.0, 7.048, 5.841], [6.187, 13.391, 14.138], [0.711, 13.355, 13.788], [3.598, 6.886, 3.941], [6.225, 9.408, 14.256], [1.981, 7.752, 11.034], [10.206, 13.126, 6.176], [10.809, 2.45, 9.605], [2.438, 8.847, 8.155], [8.424, 3.8, 0.39], [5.291, 10.951, 2.829]], "Ge": [[7.17, 7.667, 10.249], [8.354, 2.165, 4.736], [12.356, 3.632, 13.792], [4.044, 12.219, 6.663], [6.169, 4.705, 3.67], [5.247, 5.918, 12.302], [9.246, 13.96, 2.114], [0.016, 2.114, 9.921], [13.157, 10.536, 5.052], [10.994, 8.818, 9.723], [7.118, 9.917, 9.053], [13.373, 3.56, 2.855], [11.505, 13.215, 1.331], [2.335, 12.517, 3.281]], "Se": [[12.023, 3.801, 4.79], [12.07, 2.322, 1.3], [9.547, 9.791, 8.162], [11.265, 6.468, 9.357], [13.616, 5.782, 2.082], [9.044, 3.127, 6.74], [4.713, 3.045, 4.476], [5.323, 6.091, 9.897], [13.975, 9.054, 3.349], [8.355, 3.985, 3.101], [12.404, 8.861, 6.515], [10.459, 9.153, 11.996], [3.189, 6.642, 13.196], [4.856, 10.271, 5.495], [10.113, 0.708, 4.02], [3.371, 13.912, 5.122], [11.229, 11.653, 4.266], [9.25, 0.311, 9.122], [4.403, 13.222, 1.801]], "Te": [[4.001, 1.009, 8.029], [10.32, 5.158, 13.308], [11.758, 10.784, 0.481], [1.759, 0.047, 11.264], [1.605, 2.268, 7.539], [9.096, 7.415, 1.538], [1.329, 2.639, 3.381], [7.452, 8.171, 6.181], [3.946, 3.314, 0.774], [12.801, 3.66, 8.267], [6.13, 12.951, 8.055], [8.148, 11.628, 2.63], [8.817, 5.901, 9.015], [4.776, 2.005, 10.536], [4.304, 9.219, 10.208], [1.731, 2.082, 13.159], [0.056, 5.161, 14.104], [1.383, 5.403, 4.816], [0.387, 12.378, 5.743], [6.928, 2.661, 8.592], [2.478, 4.981, 7.419], [1.922, 11.782, 8.162], [13.506, 9.507, 9.21], [3.555, 9.496, 13.813], [1.005, 0.163, 1.949], [5.726, 6.017, 5.884], [3.416, 12.447, 13.979], [12.369, 1.741, 11.975], [3.638, 11.865, 10.702], [8.778, 0.536, 11.794], [13.387, 13.925, 9.012], [10.69, 7.923, 3.707], [13.145, 13.611, 3.315], [1.325, 4.172, 11.313], [12.655, 1.738, 6.269], [12.409, 7.64, 12.848], [12.376, 13.543, 13.304], [8.115, 11.343, 14.157], [0.606, 6.752, 8.717], [5.897, 3.506, 13.275], [8.084, 11.391, 11.156], [7.394, 7.298, 12.833], [8.544, 3.625, 10.743], [6.65, 8.4, 2.429], [2.587, 9.035, 5.368], [6.172, 0.757, 4.701], [7.488, 12.623, 5.629], [9.539, 6.415, 5.643], [10.869, 12.789, 8.804], [3.005, 9.302, 2.091], [4.994, 5.904, 1.681], [0.06, 10.451, 1.273], [14.433, 9.611, 11.977], [6.294, 13.705, 11.331], [7.968, 0.994, 0.431]]}}, "structure_relaxed_by_dft": {"cubic_cell_side_angstrom": 14.641, "positions_angstrom": {"Ag": [[14.49, 12.643, 11.49], [14.523, 7.502, 5.532], [6.132, 13.44, 14.223], [0.681, 13.493, 14.071], [3.936, 6.711, 4.423], [6.2, 9.451, 0.103], [2.196, 7.646, 10.816], [10.713, 14.182, 6.292], [10.937, 2.521, 9.853], [2.686, 8.878, 8.226], [8.273, 3.709, 0.372], [5.114, 10.781, 2.641]], "Ge": [[7.376, 7.799, 10.366], [8.427, 2.215, 4.805], [12.341, 3.632, 13.908], [4.073, 12.417, 6.58], [6.098, 4.574, 3.744], [5.322, 6.073, 12.412], [9.143, 14.132, 2.117], [14.559, 2.165, 10.136], [13.224, 10.761, 5.047], [11.263, 8.931, 9.766], [7.361, 10.073, 9.125], [13.474, 3.59, 2.815], [11.489, 13.431, 1.413], [2.28, 12.837, 3.359]], "Se": [[12.065, 3.686, 4.763], [12.28, 2.266, 1.231], [9.75, 9.772, 8.183], [11.446, 6.54, 9.964], [13.509, 5.821, 2.001], [9.257, 3.049, 6.827], [4.664, 2.806, 4.293], [5.477, 6.252, 10.021], [13.991, 9.308, 3.271], [8.315, 3.98, 3.13], [12.637, 8.925, 6.441], [10.948, 9.712, 12.002], [3.192, 6.834, 13.148], [5.005, 10.535, 5.396], [10.15, 0.846, 3.864], [3.359, 14.206, 5.154], [11.29, 12.044, 4.561], [9.402, 0.375, 9.447], [4.389, 13.19, 1.781]], "Te": [[4.043, 0.954, 8.186], [10.206, 5.073, 13.606], [11.906, 11.002, 0.586], [1.764, 0.204, 11.632], [1.586, 2.19, 7.687], [9.29, 7.473, 1.597], [1.292, 2.75, 3.287], [7.538, 7.759, 6.529], [3.729, 3.662, 0.719], [12.886, 3.583, 8.353], [6.093, 13.111, 8.133], [7.961, 11.833, 2.727], [9.059, 5.919, 9.26], [4.905, 1.962, 10.635], [4.43, 9.462, 10.376], [1.405, 2.289, 13.421], [14.45, 5.239, 14.255], [1.476, 5.466, 4.873], [0.393, 12.504, 5.748], [7.172, 2.616, 8.839], [2.387, 4.86, 7.463], [2.004, 11.962, 8.157], [13.782, 9.589, 9.014], [3.573, 9.585, 13.862], [0.914, 0.196, 1.966], [5.89, 5.54, 6.169], [3.418, 12.624, 14.11], [12.511, 1.706, 12.133], [3.739, 12.136, 10.685], [8.911, 0.558, 12.168], [13.677, 14.012, 9.226], [10.761, 8.016, 3.874], [13.218, 13.805, 3.384], [1.266, 4.283, 11.459], [12.871, 1.732, 6.226], [12.923, 8.274, 12.814], [12.522, 13.366, 13.591], [8.1, 11.449, 14.563], [0.601, 6.882, 8.692], [5.764, 3.665, 13.477], [8.289, 11.448, 11.275], [7.398, 7.512, 13.045], [8.733, 3.716, 11.082], [6.892, 8.457, 2.683], [2.92, 9.006, 5.465], [6.345, 0.671, 4.846], [7.953, 13.058, 6.055], [9.819, 6.324, 5.781], [11.111, 13.118, 8.869], [2.8, 9.284, 1.943], [5.036, 6.091, 1.885], [0.266, 10.628, 1.235], [0.305, 9.895, 11.723], [6.579, 13.714, 11.477], [7.796, 0.941, 0.41]]}}, "run_times": ["melt and quench on the learned potential PET-MAD-S 1.6 (with VASP's single points, to correct its pressure), 6 runs (100 atoms): 5,778 to 9,433 s each on 4 vCPUs (AMD EPYC).", "r²SCAN+rVV10 relaxation in VASP, 6 runs (100 atoms): 686 to 1,480 s each on 16 vCPUs (AMD EPYC, Intel Xeon).", "a step, with no result, 4 runs: 103 to 127 s each on 16 vCPUs (AMD EPYC).", "r²SCAN+rVV10 elastic constants in VASP, 6 runs (100 atoms): 1,266 to 2,014 s each on 16 vCPUs (AMD EPYC).", "HSE06 levels in VASP, 4 runs (100 atoms): 300 to 313 s each on 16 vCPUs (AMD EPYC).", "r²SCAN optical spectrum in VASP, 4 runs (100 atoms): 755 to 1,022 s each on 16 vCPUs (AMD EPYC)."]}